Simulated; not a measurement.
{"formula": "In3VF6", "space_group": "Pnnm", "property": "orbital make-up of the electronic states", "method": {"name": "r²SCAN+U (U = 1 eV on V), with Löwdin's projections of the states", "program": "our DFT code", "known_error": "In our tests on eleven compounds of Cr to Ni, VASP's U, which acts on other orbitals than our DFT code's, gave the d states 1 to 9 points more of the valence edge, in one made the lowest empty state another band's, and moved the d states' centre up by up to 0.4 eV and the anion's p down by up to 0.6 in the five where those were compared, while another choice of orbitals often changes a share by 10 to 60% of itself."}, "notes": ["Our DFT code projects the states on free atoms' orbitals, made orthogonal by Löwdin's method, and our own script averages over energy, so counts and shares are approximate.", "A shell's centre is the mean energy of the middle 80% of its filled states, over all its element's atoms, and its marks are the means around their 10% and 90% points. Its count includes its share of the bonds, so a formally empty shell has one too.", "What a shell has below the lowest energy that is counted, as in the 2s bands of N, O and F, is left out, so its count can be short.", "Energies are from the valence-band top, and states are counted down to −12 eV, or −17 for In 5s. A shell may have gaps between its marks, so its centre is a mean and needn't be a level. Weight in a distant band can pull a mark far out, and the centre too.", "The U lowers the filled states of the shell that it acts on and raises the empty ones, so these figures depend on its size.", "The shares of the highest filled and the lowest empty state are means over any states that are degenerate with them. Those within 0.3 eV can differ, since a flatter band nearby can outweigh that state.", "The rest of the states lies in shells that aren't named, such as most elements' outer s, or in no orbital, as between the atoms. Most metals' empty p shells aren't projected on, so their neighbours' counts and shares take in part of that weight.", "These states are calculated without spin–orbit coupling, which would split In 5p.", "The remaining notes are on the crystal's structure and ground state.", "In our tests on five chlorides and bromides, the gap in r²SCAN with a U was up to 1.5 eV too narrow. We have tested no fluoride, whose gap may be several eV too narrow.", "r²SCAN+U can choose the wrong magnetic order, or give one to a crystal that really has none."], "caution": "The crystal's structure or ground state is in some doubt; see the notes after the results.", "structure": {"cell": {"a": 7.612, "b": 8.654, "c": 5.552}, "sites": [["In", "2a", 0, 0, 0], ["In", "4g", 0.4181, 0.2738, 0], ["V", "2c", 0, 0.5, 0], ["F", "4g", 0.1205, 0.2953, 0], ["F", "8h", 0.1572, 0.5733, 0.2461]], "relaxed_in": "r²SCAN+U (U = 1 eV on V)", "starting_structure": "a calculated one from the Alexandria database"}, "values": {"filled_shells": {"In 5s": {"electrons_per_atom": 1.6, "centre_eV": -2.63, "lower_mark_eV": -6.9, "upper_mark_eV": -0.5}, "In 5p": {"electrons_per_atom": 0.7, "centre_eV": -3.63, "lower_mark_eV": -6.5, "upper_mark_eV": -0.8}, "V 3d": {"electrons_per_atom": 2.9, "centre_eV": -2.81, "lower_mark_eV": -6.6, "upper_mark_eV": -0.4}, "F 2p": {"electrons_per_atom": 5.6, "centre_eV": -5.32, "lower_mark_eV": -6.7, "upper_mark_eV": -4.1}}, "shares_within_0.3_eV_of_the_valence_band_top_percent": {"In 5s": 66, "F 2p": 13, "V 3d": 12, "In 5p": 9, "the rest": 1}, "shares_within_0.3_eV_of_the_conduction_band_bottom_percent": {"V 3d": 87, "F 2p": 11, "In 5p": 1, "the rest": 1}, "shares_of_the_highest_filled_state_percent": {"In 5s": 78, "F 2p": 12, "In 5p": 4, "V 3d": 4, "the rest": 2}, "shares_of_the_lowest_empty_state_percent": {"V 3d": 87, "F 2p": 10, "In 5p": 2, "the rest": 1}, "other_spins_edge_below_the_valence_band_top_eV": 0.02, "other_spins_edge_above_the_conduction_band_bottom_eV": 0.38, "top_and_bottom_have_opposite_spins": false}, "ground_state": {"method": "r²SCAN+U", "program": "our DFT code", "energy_above_hull_meV_per_atom": 34, "magnetic_order": "ferromagnetic", "kind_of_order_is_decided_in_this_method": false}, "notes_on_the_results": {"notes": ["The remaining notes are on the crystal's structure and ground state.", "The crystal's relaxation began in space group P2_1/c with 20 atoms in the primitive cell, and ended within 0.03 Å of the higher symmetry of space group Pnnm.", "The magnetic order is undecided, since the lowest states are too close to rank with confidence.", "The electrons with a U may settle in several states, and this is the lowest that a search found in this cell."]}, "run_times": {"this_property": ["Our DFT code, r²SCAN+U single point with density of states (20 atoms, 60 k-points, 560-point k-mesh for the density of states, spin-polarised): 1.9 min on 16 vCPUs (AMD EPYC)."]}}